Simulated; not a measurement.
{"formula": "MnTeO4", "space_group": "P2/c", "property": "orbital make-up of the electronic states", "method": {"name": "r²SCAN+U (U = 1.7 eV on Mn), with Löwdin's projections of the states", "program": "our DFT code", "known_error": "In our tests on eleven compounds of Cr to Ni, VASP's U, which acts on other orbitals than our DFT code's, gave the d states 1 to 9 points more of the valence edge, in one made the lowest empty state another band's, and moved the d states' centre up by up to 0.4 eV and the anion's p down by up to 0.6 in the five where those were compared, while another choice of orbitals often changes a share by 10 to 60% of itself."}, "notes": ["Our DFT code projects the states on free atoms' orbitals, made orthogonal by Löwdin's method, and our own script averages over energy, so counts and shares are approximate.", "A shell's centre is the mean energy of the middle 80% of its filled states, over all its element's atoms, and its marks are the means around their 10% and 90% points. Its count includes its share of the bonds, so a formally empty shell has one too.", "What a shell has below the lowest energy that is counted, as in the 2s bands of N, O and F, is left out, so its count can be short.", "Energies are from the valence-band top, and states are counted down to −12 eV, or −17 for Te 5s. A shell may have gaps between its marks, so its centre is a mean and needn't be a level. Weight in a distant band can pull a mark far out, and the centre too.", "The U lowers the filled states of the shell that it acts on and raises the empty ones, so these figures depend on its size.", "The shares of the highest filled and the lowest empty state are means over any states that are degenerate with them. Those within 0.3 eV can differ, since a flatter band nearby can outweigh that state.", "The rest of the states lies in shells that aren't named, such as most elements' outer s, or in no orbital, as between the atoms. Most metals' empty p shells aren't projected on, so their neighbours' counts and shares take in part of that weight.", "These states are calculated without spin–orbit coupling, which would split Te 5p.", "The remaining notes are on the crystal's structure and ground state.", "In our tests on oxides of divalent Mn or Ni, the gap in r²SCAN with a U was mostly too narrow, by up to 1.8 eV.", "r²SCAN+U can choose the wrong magnetic order, or give one to a crystal that really has none."], "structure": {"cell": {"a": 4.849, "b": 5.718, "c": 5.123, "beta": 93.62}, "sites": [["Mn", "2e", 0, 0.1578, 0.25], ["Te", "2f", 0.5, 0.6615, 0.25], ["O", "4g", 0.2449, 0.1283, 0.602], ["O", "4g", 0.2881, 0.3974, 0.0619]], "relaxed_in": "r²SCAN+U (U = 1.7 eV on Mn)", "starting_structure": "a calculated one from the Open Quantum Materials Database"}, "values": {"filled_shells": {"Mn 3d": {"electrons_per_atom": 5.1, "centre_eV": -2.55, "lower_mark_eV": -5.0, "upper_mark_eV": -0.6}, "Te 5s": {"electrons_per_atom": 0.7, "centre_eV": -11.36, "lower_mark_eV": -12.5, "upper_mark_eV": -8.0}, "Te 5p": {"electrons_per_atom": 1.3, "centre_eV": -7.15, "lower_mark_eV": -8.2, "upper_mark_eV": -4.5}, "O 2p": {"electrons_per_atom": 5.0, "centre_eV": -4.23, "lower_mark_eV": -7.6, "upper_mark_eV": -2.0}}, "shares_within_0.3_eV_of_the_valence_band_top_percent": {"Mn 3d": 53, "O 2p": 40, "Te 5p": 1, "Te 5s": 1, "the rest": 5}, "shares_within_0.3_eV_of_the_conduction_band_bottom_percent": {"O 2p": 34, "Te 5s": 30, "Mn 3d": 2, "the rest": 34}, "shares_of_the_highest_filled_state_percent": {"Mn 3d": 53, "O 2p": 42, "the rest": 4}, "shares_of_the_lowest_empty_state_percent": {"O 2p": 30, "Te 5s": 30, "Mn 3d": 2, "the rest": 39}}, "ground_state": {"method": "r²SCAN+U", "program": "our DFT code", "energy_above_hull_meV_per_atom": 24, "magnetic_order": "antiferromagnetic"}, "run_times": {"this_property": ["Our DFT code, r²SCAN+U single point with density of states (12 atoms, 180 k-points, 1,320-point k-mesh for the density of states, spin-polarised): 86 s on 16 vCPUs (AMD EPYC)."]}}